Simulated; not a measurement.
{"formula": "Ca3Al2Sb4", "space_group": "C2/c", "property": "electric field gradients and quadrupole couplings", "method": {"name": "r²SCAN+rVV10", "program": "dft", "known_error": "In our tests on 74 crystals, 83 quadrupole couplings of various elements lay typically 10% from the measured ones, and within 25% four times in five, though small ones can be far off."}, "notes": ["The gradients are for atoms at rest. Vzz is the tensor's principal value of largest size. A coupling is the size of eQVzz/h, for the isotope's tabulated quadrupole moment Q (Stone, IAEA, INDC(NDS)-0833, 2021). A site's number counts its element's sites in the structure's order.", "Spin–orbit coupling is left out, which can move the gradients at and beside Sb. In our tests it moved some heavy elements' by next to nothing, and Bi's in Bi₂Se₃ by over half.", "The remaining notes are on the crystal's structure and ground state.", "Without spin–orbit coupling, a narrow gap in r²SCAN+rVV10 of a compound of Sb, Te, Hg or Tl can be too wide as well as too narrow."], "caution": "The crystal's structure or ground state is in some doubt; see the notes after the results.", "structure": {"cell": {"a": 13.874, "b": 10.863, "c": 7.015, "beta": 92.21}, "sites": [["Ca", "4e", 0, 0.1027, 0.25], ["Ca", "8f", 0.1226, 0.3751, 0.9868], ["Al", "8f", 0.2047, 0.124, 0.5876], ["Sb", "8f", 0.1086, 0.3315, 0.4805], ["Sb", "8f", 0.1517, 0.0915, 0.9411]], "relaxed_in": "r²SCAN+rVV10", "starting_structure": "a guess, made by putting other elements into another crystal's structure, and relaxing or resizing it with learned potentials"}, "values": {"sites": {"Ca1": {"Vzz_1e21_V_per_m2": -0.82, "asymmetry": 0.11, "isotope": "43Ca", "quadrupole_coupling_size_MHz": 0.804, "highest_NQR_line_MHz": 0.172}, "Ca2": {"Vzz_1e21_V_per_m2": 1.8, "asymmetry": 0.25, "isotope": "43Ca", "quadrupole_coupling_size_MHz": 1.77, "highest_NQR_line_MHz": 0.378}, "Al": {"Vzz_1e21_V_per_m2": 0.62, "asymmetry": 0.76, "isotope": "27Al", "quadrupole_coupling_size_MHz": 2.21, "highest_NQR_line_MHz": 0.608}, "Sb1": {"Vzz_1e21_V_per_m2": -10.2, "asymmetry": 0.14, "Vzz_axis": "at 77° to its shortest bond (to Al)", "isotope": "121Sb", "quadrupole_coupling_size_MHz": 134, "highest_NQR_line_MHz": 40.1}, "Sb2": {"Vzz_1e21_V_per_m2": 12.7, "asymmetry": 0.7, "Vzz_axis": "at 44° to its shortest bond (to Al)", "isotope": "121Sb", "quadrupole_coupling_size_MHz": 167, "highest_NQR_line_MHz": 46.4}}}, "ground_state": {"method": "r²SCAN+rVV10", "program": "dft", "energy_above_hull_meV_per_atom": 18, "magnetic_order": "none"}, "notes_on_the_results": {"notes": ["By Löwdin's projections, Sb1's p orbital along the axis of Vzz holds 1.48 electrons, and the two across it 1.28 each on average; Sb2's p orbital along the axis of Vzz holds 1.17 electrons, and the two across it 1.41 each on average. These counts move charge from anions to cations, so they compare only between sites with like neighbours, and to about 0.03 electron. In our tests such counts followed large changes of a gradient, but not always those of about 10%.", "The remaining notes are on the crystal's structure and ground state.", "Another structure of this formula, one from Alexandria in space group Pnnm, lies 14 meV per atom below the crystal."]}, "run_times": {"this_property": ["r²SCAN+rVV10 single point with electric field gradients (18 atoms, 90 k-points): 14 s on 16 vCPUs (AMD EPYC).", "r²SCAN+rVV10 single point (18 atoms, 90 k-points): 20 s on 16 vCPUs (AMD EPYC).", "Together these used 9.1 vCPU-minutes."]}}